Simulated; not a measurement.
{"formula": "In2GaSn3", "space_group": "C2/m", "property": "plasma frequency and Fermi velocity", "method": {"name": "r²SCAN", "program": "The DFT code and BoltzTraP2 26.3.1", "known_error": "In our tests on 28 metals, its plasma frequencies missed the measured ones by 13% in the median and were mostly too high, most of all in the magnets Fe and FeSn, at 1.7 and 2.6 times the measured."}, "notes": ["The sums over the Fermi surface are at 300 K, without spin–orbit coupling. The plasma frequency is Drude's, unscreened. All electrons are taken to have one mean free path λ, which isn't calculated. Correlations that make electrons heavier are left out.", "The remaining notes are on the crystal's structure and ground state.", "r²SCAN puts grey tin, the reference for Sn, about 0.1 eV per atom too far below white tin, the metal (against the real difference in Mehl et al., arXiv:2010.07168). So a metal's formation energy can be about 0.1 eV too high for each Sn atom, as our fit to measured intermetallics also finds, with a wide scatter. That changes its energy above the hull only where elemental Sn is a competing phase."], "caution": "Some of these results are doubtful; see the notes after them.", "structure": {"cell": {"a": 7.278, "b": 12.527, "c": 7.398, "beta": 108.94}, "sites": [["In", "2a", 0, 0, 0], ["In", "2d", 0, 0.5, 0.5], ["In", "4g", 0, 0.3436, 0], ["Ga", "4h", 0, 0.1699, 0.5], ["Sn", "4i", 0.2202, 0, 0.7206], ["Sn", "8j", 0.2465, 0.1762, 0.2693]], "relaxed_in": "r²SCAN", "starting_structure": "a calculated one from the Alexandria database"}, "values": {"plasma_frequency_eV": 6.92, "rms_fermi_velocity_1e5_m_per_s": 10.0, "resistivity_times_mean_free_path_1e-16_ohm_m2": 11.1, "lowest_plasma_frequency_eV": 6.77, "highest_plasma_frequency_eV": 7.02, "resistivity_times_mean_free_path_along_best_axis_1e-16_ohm_m2": 10.8, "resistivity_times_mean_free_path_along_worst_axis_1e-16_ohm_m2": 11.5}, "ground_state": {"method": "r²SCAN", "program": "dft", "energy_above_hull_meV_per_atom": 110, "magnetic_order": "none"}, "notes_on_the_results": {"notes": ["The plasma frequency is 7.02 eV at 14° from [10−1], 6.96 along b and 6.77 at 13° from [101], with a root mean square of 6.92. On their own k-mesh, these sums have 0.49 states per eV and atom at the Fermi level.", "The resistivity times λ is 10.8 × 10⁻¹⁶ Ω m² at 16° from a, 10.9 along b and 11.5 at 16° from the normal to the ab plane, with a harmonic mean of 11.1.", "These figures aren't quite converged: between the two densest k-meshes that were used, the lowest, the middle and the highest plasma frequency differ by 0.26, 0.23 and 0.24 eV, and their root mean square by 4%.", "A check of the slopes at some points suggests that the interpolation makes the plasma frequency about 5% too low."]}, "run_times": {"this_property": ["r²SCAN single point with band energies, 19 runs (12 atoms, 160 k-points): from 7 s (bands at 77 k-points) to 2.0 min (bands at 1,592 k-points) on 16 vCPUs, summing to 17 min.", "BoltzTraP2, band interpolation and Boltzmann transport, 4 runs (12 atoms): from 8 s (8 bands, 77 irreducible k-points) to 26 s (10 bands, 1,459 irreducible k-points) on 4 vCPUs (AMD EPYC), summing to 59 s.", "BoltzTraP2, band interpolation and Boltzmann transport, 2 runs (12 atoms, 10 bands): 55 s (4,069 irreducible k-points) and 8.2 min (11,144 irreducible k-points) on 32 vCPUs.", "Together these used 9.5 vCPU-hours."]}}